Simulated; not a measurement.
{"formula": "BaPuN2", "space_group": "P6_3/mmc", "property": "optical response and colour of a metal", "method": {"name": "r²SCAN", "program": "dft", "known_error": "In our tests on 21 metals, its reflectance near 633 nm missed the measured one by 4 percentage points in the median, but by 19 to 28 in copper, TiN and AuAl₂, and in an earlier test by 38 in VN."}, "notes": ["The spectrum is that of independent particles, without local fields or spin–orbit coupling. The free electrons' damping isn't calculated, but taken as 0.1 eV. The transitions between bands are smeared by 0.1 eV, and their lifetimes, which would smooth peaks and dips, are left out.", "A reflectance is a flat surface's at normal incidence, and the colour is that of its mirror reflection in daylight. They and ε are means over polarisations. The film is free-standing and has that mean ε, and the sunlight is AM1.5G. The sphere is far smaller than the wavelength, and a value for a range is a mean over photon energy. The dip is the lowest clear local minimum from 390 to 750 nm, and its place is only rough.", "These are the figures of the magnetic order that is given, and can change much with that order. The plasma energy and colour can be far off if the moments are false. Correlation, which makes the electrons of a narrow f band heavier, is left out, so the real plasma energies are probably lower. r²SCAN misplaces the f levels of Pu, so the transitions from or to them are unreliable.", "The remaining notes are on the crystal's structure and ground state.", "A partly filled 5f shell has several states in r²SCAN, and a calculation can end in one that is up to 0.1 eV per atom above the lowest, with another gap and another ranking of the magnetic orders. In our tests, r²SCAN's volumes for metals with moments on plutonium ran from 6% too small to 10% too large.", "The ground state's moments on plutonium are the spins alone, without the orbital moments that spin–orbit coupling brings. The real moments on plutonium, and their order, may be quite different, and in many such metals they vanish.", "DFT can miss strong correlation in the 5f bands of plutonium, so the real states at the Fermi level may be quite different.", "r²SCAN can give a metal moments that are too large, or that the real one lacks, and can choose the wrong order."], "caution": "Some of these results are doubtful; see the notes after them.", "structure": {"cell": {"a": 3.621, "c": 12.55}, "sites": [["Ba", "2c", "1/3", "2/3", 0.25], ["Pu", "2a", 0, 0, 0], ["N", "4f", "1/3", "2/3", 0.5932]], "relaxed_in": "r²SCAN", "starting_structure": "a calculated one, made by putting other elements into a structure from the Materials Project or the Crystallography Open Database and relaxing it with the learned potential PET-OMat"}, "values": {"unscreened_plasma_energy_of_free_electrons_eV": null, "polarisation_of_plasmon_and_onset": "none, as they are those of the mean ε", "lowest_plasmon_eV": null, "interband_onset_eV": null, "reflectance_percent": {"450 nm": 26, "550 nm": 26, "633 nm": 32, "650 nm": 33}, "permittivity_at_633_nm": {"ε1": 5.8, "ε2": 7.7}, "dip_in_reflectance": {"wavelength_nm": 550, "reflectance_percent": 26}, "interband_ε2": {"0.5 eV": 4.2, "0.75 eV": 5.6, "1 eV": 5.7, "1.25 eV": 6.6, "1.5 eV": 7.0, "2 eV": 7.2, "3 eV": 5.0, "5 eV": 6.9}, "colour_CIELAB": {"L*": 59, "a*": 4, "b*": 1, "C*": 4}, "sunlight_absorbed_by_an_opaque_piece_percent": 69, "daylight_through_a_10_nm_film_percent": 57, "width_of_hyperbolic_range_eV": 0.0, "absorption_of_a_small_sphere_in_water_um2_per_um3": {"400 to 700 nm": 11, "700 to 1350 nm": 4.1}, "mean_interband_ε2_from_800_to_2500_nm": 5.8}, "ground_state": {"method": "r²SCAN", "program": "dft", "energy_above_hull_meV_per_atom": 0, "magnetic_order": "ferromagnetic"}, "notes_on_the_results": {"notes": ["In this method it is a semimetal, whose few free carriers depend on how the Fermi level is smeared. Their plasma energy comes out about 0.3 eV (0.1 across c and 0.4 along c), which is too rough to count as a value, and the plasmon gets none either.", "Up to 8 eV, the mean ε₂ of the transitions between bands has local peaks of 8.7 at 1.8 eV, 8.8 at 4.3 eV and 5.1 at 6.4 eV. It is already over 1 at 0.3 eV, the lowest energy that is looked at, so no onset is given.", "At 633 nm, by axis, ε is 5.0 + 9.8i across c and 7.3 + 3.5i along c. Depending on the polarisation, it reflects 36% across c and 24% along c, a contrast of 12 points.", "Between 0.5 and 5 eV, a small sphere of it in water absorbs with its most prominent peak at 2.08 eV, where its cross-section for each volume is 12 μm² per μm³ and ε is 4.1 + 7.4i for the polarisation that absorbs most. By 5 eV that cross-section has risen further, to 47. The sphere's plasmon needs ε₁ near −3.5 and a small ε₂.", "The remaining notes are on the crystal's structure and ground state.", "The ground state's bands, in r²SCAN, touch or overlap only slightly, and that functional can close a real gap."]}, "run_times": {"this_property": ["r²SCAN single point with independent-particle optics (8 atoms, 784 k-points, 77 empty bands, k·p interpolation between the k-points, spin-polarised): 42 min on 16 vCPUs (Intel Xeon)."]}}